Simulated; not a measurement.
{"formula": "Hf3Ga2Al2", "space_group": "Immm", "property": "relaxed structure and formation energy", "method": {"name": "r²SCAN", "program": "dft", "known_error": "On alloys and other crystals with few anions or none in our tests, it missed measured formation enthalpies by 0.05 eV per atom and volumes by 1.5% on average. Its competing phases and elements may have used any of our builds. Put on one zero, their energies agreed within 0.13 meV per atom in nine of ten, but about one magnetic run in fifty ended in another state."}, "notes": ["A learned potential took the relaxation's first steps, and DFT finished it. No distortion of lower symmetry was looked for, except any that an order of spins or orbitals brings, so the crystal may be unstable against one.", "The values with spin–orbit coupling rest on a further run, with no atom moved. All the others leave it out.", "The hull is built from a list of measured and predicted phases of these elements, in the same method. Most of those were relaxed by a learned potential and then loosely by DFT, which in a few left the potential's cell as it was.", "In our tests the cohesive energies of 22 transition metals missed by 0.4 eV per atom on average, and a compound carries its elements' errors in proportion.", "The states at the Fermi level are averaged over about 0.1 eV.", "A label such as Hf1 counts that element's sites, in the structure's order.", "The formation energy is relative to hcp Hf, α-Ga and fcc Al.", "Our list of phases has no other structure of this formula, so none was compared."], "structure": {"cell": {"a": 3.252, "b": 4.256, "c": 18.103}, "sites": [["Hf", "2a", 0, 0, 0], ["Hf", "4j", 0.5, 0, 0.3011], ["Ga", "4i", 0, 0, 0.4328], ["Al", "4j", 0.5, 0, 0.143]], "relaxed_in": "r²SCAN", "before_relaxation": {"source": "a calculated one from the Alexandria database", "space_group": "Immm", "cell": {"a": 3.22, "b": 4.326, "c": 18.297}, "sites": [["Hf", "2a", 0, 0, 0], ["Hf", "4j", 0.5, 0, 0.3005], ["Ga", "4i", 0, 0, 0.4323], ["Al", "4j", 0.5, 0, 0.1433]]}}, "values": {"formation_energy_eV_per_atom": -0.473, "energy_above_hull_meV_per_atom": 92, "cohesive_energy_eV_per_atom": 5.04, "band_gap_eV": 0.0, "states_at_fermi_level_per_eV_per_atom": 0.28, "unenhanced_sommerfeld_coefficient_mJ_per_K2_per_mol_of_atoms": 0.67, "density_g_per_cm3": 9.66, "volume_Å3_per_atom": 17.9, "magnetic_order": "none", "formation_energy_with_spin_orbit_eV_per_atom": -0.474, "band_gap_with_spin_orbit_eV": 0.0, "states_at_fermi_level_with_spin_orbit_per_eV_per_atom": 0.29, "dimensions_of_bonding": 3, "is_polar": false, "nearest_neighbours_Å": {"Ga–Ga": 2.43, "Ga–Al": 2.53, "Hf–Al": 2.86, "Hf–Ga": 2.89}, "neighbours": {"Hf1": "8 Ga at 2.94 Å, 4 Al at 3.06 Å and 2 Hf at 3.25 Å", "Hf2": "5 Al at 2.86 Å, 2 Ga at 2.89 Å and 6 Hf at 3.25 Å", "Ga": "1 Ga at 2.43 Å, 2 Al at 2.53 Å and 6 Hf (2 at 2.89 and 4 at 2.94 Å)", "Al": "2 Ga at 2.53 Å (114° apart), 7 Hf (5 at 2.86 and 2 at 3.06 Å) and 2 Al at 3.25 Å"}, "lowest_mixture_of_other_formulas": [{"formula": "HfGa", "space_group": "I4_1/amd", "share_of_atoms": 0.571, "formation_energy_eV_per_atom": -0.604, "structure_is_by_analogy": true}, {"formula": "HfAl2", "space_group": "P6_3/mmc", "share_of_atoms": 0.429, "formation_energy_eV_per_atom": -0.512, "structure_is_from": "the Materials Project"}], "energy_above_that_mixture_meV_per_atom": 92}, "notes_on_the_results": {"notes": ["The HfGa in the mixture lies 29 meV per atom below a measured form, which is in space group Pbcm (COD 1522450).", "No lower state came from starting with parallel spins."]}, "run_times": {"relaxation_and_ground_state": ["The learned potential PET-MAD, first guess at the structure, which DFT may not use (7 atoms): 16 s on 4 vCPUs (AMD EPYC).", "r²SCAN single point, 5 runs (7 atoms): from 5 s (336 k-points, light settings) to 18 s (336 k-points, spin-polarised, light settings) on 4 vCPUs, summing to 48 s.", "r²SCAN relaxation (7 atoms, 288 k-points, 5 steps): 12 s on 4 vCPUs (AMD EPYC).", "r²SCAN single point with band energies (7 atoms, 400 k-points, bands at 282 k-points): 9 s on 16 vCPUs (AMD EPYC).", "r²SCAN single point with density of states (7 atoms, 200 k-points, 1,600-point k-mesh for the density of states): 8 s on 16 vCPUs (AMD EPYC).", "r²SCAN+SOC single point with density of states (7 atoms, 200 k-points, 1,600-point k-mesh for the density of states): 34 s on 16 vCPUs (AMD EPYC).", "Together these used 19 vCPU-minutes."]}}